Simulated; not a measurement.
{"reaction": "SnMe3(NHtBu) → SnMe3(NH2) + Me2C=CH2", "what": "Loss of an alkene from NHtBu in (tert-butylamido)trimethyltin, in the gas", "ligands": {"Me": "methyl", "NHtBu": "tert-butylamido", "NH2": "amido"}, "about": "Each species is calculated as one uncharged molecule in vacuum, in its lowest form found, whatever its form in a real solid, liquid or vapour. Molecules are chosen to fill series, and some have never been made.", "series": ["Loss of an alkene from NHtBu in MMe3(NHtBu), in the gas", "Loss of an alkene from X in SnMe3X, in the gas", "Loss of an alkene from NHtBu in Sn(NHtBu)Z3, in the gas"], "method": {"program": "The DFT code, in Gaussian basis sets, with all electrons and scalar relativity (X2C).", "structures": "Shapes, conformers and spins were searched with the learned potential OrbMol-v2. The lowest few of each spin were then relaxed in PBE0-D3(BJ), which also gave the harmonic vibrations. That used x2c-TZVPPall on C and H, and the energies' basis on other atoms.", "energies": "Single points on those structures, each with a search for lower electronic states, in x2c-TZVPPall (quadruple zeta from K on) with added diffuse functions, and with no counterpoise correction. Open shells are unrestricted, and so is a singlet where that lowers it. Each species has the spin that is lowest in ωB97M-V, which is the main method. ωB97M(2) is a double hybrid.", "CCSD(T)": "On restricted Hartree–Fock orbitals, in x2c-TZVPPall, plus MP2's change on going to x2c-QZVPPall with added diffuse functions. Hf to Hg instead have cc-pwCVTZ-PP and cc-pwCVQZ-PP, with core potentials. The valence is correlated, with any shells just under it, and the rest is frozen. It isn't extrapolated to a complete basis.", "thermal_terms": "An ideal gas at 1 bar, of rigid rotors with PBE0-D3(BJ)'s unscaled harmonic vibrations. The entropy of modes under about 100 cm⁻¹ is damped by Grimme's formula. Only one conformer counts, so entropies and free energies of floppy molecules are rough. All the methods share these terms, and the spin–orbit shift.", "charges_and_bond_orders": "Intrinsic charges and spin populations come from the DFT code's own form of intrinsic atomic orbitals, and bond orders are Wiberg–Mayer indices in similar orbitals.", "spin_orbit_coupling": "Its shift is that of self-consistent two-component PBE0, in a triple-zeta basis with spin–orbit core potentials on heavy atoms. A light degenerate radical has its first-order lowering instead, and a free F, Cl or Br atom has its hydride's shift plus that lowering (an atom's from the DFT code's built-in PBE atom)."}, "check_against_measurements": "This kind of step is unchecked, as the check had no such case. On 16 measured enthalpies of reductive elimination (of H2, CH4, SiH4 or a halogen, mostly from groups 13 and 14), ωB97M-V is off by a mean of 11 kJ/mol (3.7%), and passes the marks that were set beforehand.", "check_of_the_search": "Of 139 random reactions that were searched again, with 2.5 times the effort and other random starts, 0 of 263 species and 2 of 32 saddles came out over 4 kJ/mol lower. The largest fall in a barrier was 41 kJ/mol (13%). The reaction enthalpies moved by a mean of 0.1 kJ/mol (0.04%). That leaves out 1 whose repeat hadn't ended.", "products_less_reactants": {"enthalpy_at_298_K_kJ_per_mol": {"ωB97M-V": 64.3, "PBE0-D3(BJ)": 68.8, "r²SCAN-D4": 61.9, "ωB97M(2)": 67.0, "CCSD(T)": 65.0}, "agreement": "The 5 values agree on its sign. They span 7 kJ/mol, or 11% of ωB97M-V's.", "its_parts_kJ_per_mol": {"ωB97M-V electronic energy": 74.0, "spin–orbit shift": 0.0, "PBE0-D3(BJ) zero-point energy": -12.9, "heating to 298 K": 3.3}, "PBE0-D3(BJ)_entropy_at_298_K_J_per_mol_K": 192, "ωB97M-V_Gibbs_energy_at_1_bar_kJ_per_mol": {"298 K": 7, "500 K": -33, "700 K": -73}, "D3(BJ)_dispersion's_part_of_PBE0's_value_kJ_per_mol": 20.2}, "barrier": {"path": "One step, in the reactant's spin, in which a hydrogen moves from the alkyl group's second carbon to the ligand's donor atom, whose bond to that group breaks. No other mechanism was searched, and one may be faster.", "search": "It's the lowest found in 24 tries with the learned potential OrbMol-v2, refined in PBE0-D3(BJ). Only the potential's own saddle, which lies close by, was followed downhill to both sides.", "check_against_measurements": "This kind of step is unchecked, as the check had no such case. A check on 9 measured activation energies (of β-hydride elimination from alkyls of B, Al and Ga, and of the decay of SiH4, Si2H6 and GeH4) missed its marks, as only 5 gave a saddle in PBE0. With ωB97M-V added for such saddles, 9 of the same cases give one, and ωB97M-V is off by a mean of 10 kJ/mol (6.3%), and most on Si2H6, whose saddle lies under its products. Its changes between like molecules are 83% off, and too few are clear for a verdict.", "from_the_separate_reactants_to_the_saddle_without_tunnelling": {"enthalpy_at_298_K_kJ_per_mol": {"ωB97M-V": 265.1, "PBE0-D3(BJ)": 256.6, "r²SCAN-D4": 254.0, "ωB97M(2)": 268.7, "CCSD(T)": 267.4}, "agreement": "The 5 values agree on its sign. They span 15 kJ/mol, or 6% of ωB97M-V's.", "its_parts_kJ_per_mol": {"ωB97M-V electronic energy": 281.0, "spin–orbit shift": -0.1, "PBE0-D3(BJ) zero-point energy": -15.6, "heating to 298 K": -0.2}, "PBE0-D3(BJ)_entropy_at_298_K_J_per_mol_K": 0, "ωB97M-V_Gibbs_energy_at_1_bar_kJ_per_mol": {"298 K": 265, "500 K": 265, "700 K": 266}, "D3(BJ)_dispersion's_part_of_PBE0's_value_kJ_per_mol": -2.0}, "saddle_in_PBE0-D3(BJ)": {"imaginary_wavenumber_cm⁻¹": 1023, "breaking": [{"bond": "C–H", "length_Å": 1.7, "order": 0.29}, {"bond": "N–C", "length_Å": 1.566, "order": 0.84}], "forming": [{"bond": "N–H", "length_Å": 1.138, "order": 0.57}], "moving_hydrogen's_intrinsic_charge_e": 0.29, "centre's_intrinsic_charge_e": 1.26, "atoms_Å": "Sn 0.000 0.000 0.000; C 0.145 -1.422 -1.592; H 0.424 -2.396 -1.189; H 0.907 -1.109 -2.306; H -0.810 -1.511 -2.107; C -1.801 -0.114 1.134; H -2.614 -0.505 0.524; H -2.057 0.890 1.471; H -1.655 -0.765 1.996; C 1.753 0.009 1.225; H 1.831 -0.930 1.775; H 2.647 0.129 0.613; H 1.698 0.830 1.938; C -1.798 3.312 -0.517; C -1.130 2.560 -1.639; C -0.514 3.488 -2.672; C -1.931 1.459 -2.314; N 0.062 1.949 -0.829; H -2.059 4.338 -0.775; H -2.676 2.795 -0.120; H -0.279 2.707 -0.052; H 0.146 2.956 -3.365; H -1.306 3.959 -3.255; H 0.052 4.279 -2.178; H -2.389 0.798 -1.574; H -1.336 0.855 -3.007; H -2.747 1.911 -2.879; H 0.966 2.141 -1.260"}}, "rates": {"method": "Transition-state theory for this one path, with no tunnelling or recrossing. It's capped where the step or its reverse would outrun the collisions of hard spheres 5 Å across. It's the forward rate alone, in the high-pressure limit, so a small molecule at a reactor's pressure can be far slower, and a surface far faster. The rates aren't checked against measurements, and an error of 10 kJ/mol changes one 8-fold at 300 °C. The methods share their entropies, whose error can be tenfold too, and isn't in the spread.", "200 °C": {"log10_of_the_rate_per_s": {"ωB97M-V": -16.3, "PBE0-D3(BJ)": -15.4, "r²SCAN-D4": -15.1, "ωB97M(2)": -16.7, "CCSD(T)": -16.6}, "spread_across_methods_in_powers_of_ten": 1.6, "in_ωB97M-V": {"set_by": "the saddle", "ΔH_kJ_per_mol": 265, "log10_of_the_prefactor_of_exp(−ΔH/RT)_per_s": 12.9}}, "300 °C": {"log10_of_the_rate_per_s": {"ωB97M-V": -11.1, "PBE0-D3(BJ)": -10.4, "r²SCAN-D4": -10.1, "ωB97M(2)": -11.5, "CCSD(T)": -11.3}, "spread_across_methods_in_powers_of_ten": 1.3, "in_ωB97M-V": {"set_by": "the saddle", "ΔH_kJ_per_mol": 265, "log10_of_the_prefactor_of_exp(−ΔH/RT)_per_s": 13.0}}, "400 °C": {"log10_of_the_rate_per_s": {"ωB97M-V": -7.5, "PBE0-D3(BJ)": -6.8, "r²SCAN-D4": -6.6, "ωB97M(2)": -7.8, "CCSD(T)": -7.7}, "spread_across_methods_in_powers_of_ten": 1.1, "in_ωB97M-V": {"set_by": "the saddle", "ΔH_kJ_per_mol": 265, "log10_of_the_prefactor_of_exp(−ΔH/RT)_per_s": 13.0}}}, "species": [{"species": "SnMe3(NHtBu)", "name": "(tert-butylamido)trimethyltin", "formula": "C7H19NSn", "spin": "singlet", "starts_relaxed": {"by the learned potential": 32, "by DFT, until clearly higher": 2}, "in_PBE0-D3(BJ)": {"bonds_to_the_centre": [{"ligand": "Me", "count": 2, "distances_Å": {"Sn–C": 2.142}, "bond_order": 0.86, "relaxed_force_constant_N_per_m": 215, "ligand's_intrinsic_charge_e": -0.29}, {"ligand": "Me", "count": 1, "distances_Å": {"Sn–C": 2.153}, "bond_order": 0.84, "relaxed_force_constant_N_per_m": 205, "ligand's_intrinsic_charge_e": -0.3}, {"ligand": "NHtBu", "count": 1, "distances_Å": {"Sn–N": 2.043}, "bond_order": 0.82, "relaxed_force_constant_N_per_m": 252, "ligand's_intrinsic_charge_e": -0.38}], "angles_degrees": {"C–Sn–C": [110, 111, 112], "C–Sn–N": [103, 108, 114]}, "centre's_charge_e": {"intrinsic": 1.26, "Bader": 1.75}, "dipole_moment_D": 0.72, "highest_filled_level_eV": -6.07, "orbital_gap_eV": 5.68, "zero_point_energy_kJ_per_mol": 644.8, "entropy_at_298_K_J_per_mol_K": 518, "strongest_harmonic_infrared_bands_[cm⁻¹,km/mol]": [[535, 75], [777, 170], [1259, 104], [3035, 70], [3112, 85]], "atoms_Å": "Sn 0.000 0.000 0.000; C -0.053 -1.583 -1.442; H 0.155 -2.541 -0.966; H 0.699 -1.397 -2.208; H -1.033 -1.633 -1.916; C -1.723 -0.113 1.286; H -2.642 -0.075 0.702; H -1.721 0.717 1.993; H -1.705 -1.050 1.845; C 1.812 -0.032 1.143; H 1.928 -0.991 1.649; H 2.667 0.120 0.484; H 1.800 0.758 1.894; C -1.851 3.182 -0.614; C -0.971 2.469 -1.644; C -0.397 3.500 -2.613; C -1.814 1.468 -2.422; N 0.144 1.762 -1.024; H -2.670 3.728 -1.091; H -2.283 2.465 0.087; H -1.258 3.899 -0.041; H 0.216 3.007 -3.368; H -1.191 4.061 -3.112; H 0.233 4.216 -2.079; H -2.276 0.735 -1.754; H -1.199 0.932 -3.147; H -2.620 1.973 -2.956; H 0.748 2.416 -0.543"}}, {"species": "SnMe3(NH2)", "name": "amidotrimethyltin", "formula": "C3H11NSn", "spin": "singlet", "starts_relaxed": {"by the learned potential": 24, "by DFT, until clearly higher": 2}, "in_PBE0-D3(BJ)": {"bonds_to_the_centre": [{"ligand": "Me", "count": 2, "distances_Å": {"Sn–C": 2.141}, "bond_order": 0.87, "relaxed_force_constant_N_per_m": 217, "ligand's_intrinsic_charge_e": -0.29}, {"ligand": "Me", "count": 1, "distances_Å": {"Sn–C": 2.152}, "bond_order": 0.83, "relaxed_force_constant_N_per_m": 207, "ligand's_intrinsic_charge_e": -0.31}, {"ligand": "NH2", "count": 1, "distances_Å": {"Sn–N": 2.046}, "bond_order": 0.83, "relaxed_force_constant_N_per_m": 249, "ligand's_intrinsic_charge_e": -0.41}], "angles_degrees": {"C–Sn–C": [111, 113], "C–Sn–N": [105, 112]}, "centre's_charge_e": {"intrinsic": 1.3, "Bader": 1.75}, "dipole_moment_D": 1.19, "highest_filled_level_eV": -6.73, "orbital_gap_eV": 6.27, "zero_point_energy_kJ_per_mol": 348.6, "entropy_at_298_K_J_per_mol_K": 420, "strongest_harmonic_infrared_bands_[cm⁻¹,km/mol]": [[532, 184], [780, 138], [835, 32], [3059, 33], [3153, 32]], "atoms_Å": "Sn 0.000 0.000 0.000; C 0.367 1.471 -1.511; H 0.462 0.984 -2.481; H 1.290 2.010 -1.297; H -0.452 2.190 -1.555; C -0.080 0.906 1.950; H -0.915 1.604 2.012; H -0.208 0.139 2.715; H 0.844 1.448 2.150; C -1.759 -1.159 -0.374; H -1.886 -1.914 0.402; H -1.671 -1.658 -1.338; H -2.643 -0.521 -0.384; N 1.546 -1.328 -0.176; H 1.491 -2.108 0.465; H 2.459 -0.909 -0.049"}}, {"species": "Me2C=CH2", "name": "isobutene", "formula": "C4H8", "smiles": "C=C(C)C", "spin": "singlet"}], "run_times": ["search over shapes, conformers and spins, with the learned potential OrbMol-v2, 3 runs (12 to 28 atoms): 18 to 231 s each on 4 vCPUs (AMD EPYC, Intel Xeon).", "PBE0-D3(BJ) relaxations and vibrations, in the DFT code (28 atoms): 316 s on 16 vCPUs (AMD EPYC).", "single points in four functionals, with PBE0's charges and bond orders, in the DFT code, 2 runs (28 atoms): 142 to 147 s each on 16 vCPUs (AMD EPYC).", "PBE0-D3(BJ) relaxations and vibrations, in the DFT code (16 atoms): 135 s on 8 vCPUs (AMD EPYC).", "single points in four functionals, with PBE0's charges and bond orders, in the DFT code (16 atoms): 67 s on 8 vCPUs (AMD EPYC).", "PBE0-D3(BJ) relaxations and vibrations, in the DFT code (12 atoms): 16 s on 4 vCPUs (AMD EPYC).", "single points in four functionals, with PBE0's charges and bond orders, in the DFT code (12 atoms): 53 s on 4 vCPUs (AMD EPYC).", "PBE0 single points without and with spin–orbit coupling, in the DFT code, 2 runs (28 atoms): 23 to 33 s each on 8 vCPUs (AMD EPYC).", "CCSD(T) in a triple-zeta basis, and MP2 in a quadruple-zeta one, in the DFT code, 2 runs (28 atoms): 29 to 33 s each on one H200.", "PBE0 single points without and with spin–orbit coupling, in the DFT code, 2 runs (12 to 16 atoms): 4 to 13 s each on 4 vCPUs (AMD EPYC).", "CCSD(T) in a triple-zeta basis, and MP2 in a quadruple-zeta one, in the DFT code (16 atoms): 81 s on 16 vCPUs (AMD EPYC).", "CCSD(T) in a triple-zeta basis, and MP2 in a quadruple-zeta one, in the DFT code (12 atoms): 16 s on 8 vCPUs (AMD EPYC).", "search for the saddle point, with the learned potential OrbMol-v2 (28 atoms): 753 s on 4 vCPUs (AMD EPYC).", "PBE0-D3(BJ) saddle search and vibrations, in the DFT code (28 atoms): 151 s on 16 vCPUs (AMD EPYC)."]}